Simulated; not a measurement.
{"material": "amorphous Hf₅₄Ti₂₂Nb₁₃Al₁₁ oxide", "family": "optical oxide films and glasses", "design": {"base": "Hf", "second": "Nb", "second_percent": 13, "third": "Ti", "third_percent": 22, "fourth": "Al", "fourth_percent": 11}, "nominal_atomic_percent": {"Al": 3.65, "Hf": 17.94, "Nb": 4.32, "O": 66.78, "Ti": 7.31}, "method": "One cell of this glass, which learned potentials quenched from the melt and DFT then relaxed. One cell's values scatter about the glass's. Springs kept the hot anions from pairing. So fast a quench leaves more disorder than a real glass has, and the composition may really crystallise or unmix. VASP then calculated the cells in r²SCAN+rVV10 at one k-point, without spin. A cell counts as relaxed if no force is over 0.15 eV/Å. A learned potential proposes how the ions follow a strain or a field, and directions in which it slides are pinned. That can leave one cell's modulus a fifth too high. The moduli are Voigt's averages, an upper bound. Neighbours are counted within 1.32 times the cation's usual distance to its three nearest anions, and their means are over the cations. The mean bond length averages each kind of bond's median. The formation energy is from the elements' crystals and molecules, whose runs had their own cutoff and k-meshes, with no correction. The electrons' responses are plain r²SCAN's. The spectrum is of independent electrons on a finer mesh, with the empty bands raised by HSE06's shift. Tauc's line is fitted where α is 30,000 to 200,000 per cm, and no gap is given where it ends well below the cells' lowest transitions. The index is at 633 nm, from ε∞ in a finite field, with that spectrum's dispersion.", "check_against_measurements": {"summary": "Against measurements on dense films and bulk glasses of oxides and oxynitrides, this method's mean error, and its root-mean-square error in a change, were: density 1% low and 5% (45 cases); Young's modulus 18% low and 21% (29 cases); index 1% high and 3% (34 cases); dielectric constant κ 3% low and 37% (76 cases); Tauc gap 13% low and 23% (31 cases, and 1 with no value). Over amorphous materials of all sorts, they were 1% high and 2% for 50 bond lengths, and 1% high and 13% for 53 coordination numbers. No formation energy or thermal conductivity was compared.", "properties": {"density": {"bar": "met", "least_change_taken_as_resolved": "12%"}, "Young's modulus": {"bar": "missed, with an error in a change of 21% (23% among films), against a bar of 11% and 64% for predicting no change", "least_change_taken_as_resolved": "26%"}, "refractive index": {"bar": "missed, with an error in a change of 4.1% among films, against a bar of 3.5% and 19% for predicting no change", "least_change_taken_as_resolved": "7%"}, "dielectric constant κ": {"bar": "missed, with an error in a change of 37% (45% among films), against a bar of 15% and 90% for predicting no change", "least_change_taken_as_resolved": "57%"}, "Tauc gap": {"bar": "missed, with an error in a change of 23%, against a bar of 9% and 39% for predicting no change", "least_change_taken_as_resolved": "26%"}, "mean bond length": {"bar": "missed, with an error in a change of 2.7% among films, against a bar of 2% and 22% for predicting no change", "least_change_taken_as_resolved": "4%"}, "mean coordination number": {"bar": "missed, with an error in a change of 13% (15% among films), against a bar of 10% and 69% for predicting no change", "least_change_taken_as_resolved": "17%"}}}, "atoms_in_the_cell": {"Al": 4, "Hf": 18, "Nb": 4, "O": 68, "Ti": 8}, "density_g_per_cm3": 6.768, "youngs_modulus_gpa": 130.462, "mean_coordination": 5.794, "mean_bond_length_angstrom": 2.019, "formation_energy_ev_per_atom": -3.44, "bulk_modulus_gpa": 104.367, "shear_modulus_gpa": 50.501, "failures": [], "structure_from_the_learned_potential": {"cubic_cell_side_angstrom": 10.809, "positions_angstrom": {"Al": [[4.426, 8.155, 8.157], [4.531, 6.918, 2.892], [10.545, 2.719, 5.762], [1.814, 6.96, 7.84]], "Hf": [[6.996, 9.37, 5.41], [2.196, 4.991, 4.98], [4.02, 0.065, 6.122], [9.962, 9.609, 1.474], [10.195, 1.586, 3.068], [9.06, 3.996, 0.12], [9.621, 4.941, 3.177], [2.802, 8.196, 4.864], [0.019, 10.19, 6.355], [0.354, 3.767, 8.315], [1.65, 6.951, 1.42], [1.363, 3.798, 1.335], [4.166, 3.221, 7.61], [2.306, 0.249, 2.715], [6.112, 0.554, 8.664], [5.182, 10.04, 2.461], [10.014, 7.509, 4.853], [4.136, 5.774, 10.4]], "Nb": [[9.287, 6.716, 8.515], [4.721, 2.518, 1.227], [0.554, 9.234, 9.534], [7.746, 7.627, 2.38]], "O": [[5.956, 10.389, 6.875], [0.891, 8.701, 0.684], [4.398, 2.026, 5.576], [1.188, 3.594, 6.187], [1.133, 8.608, 7.812], [1.914, 0.304, 6.778], [7.874, 7.817, 8.872], [5.569, 1.543, 10.548], [10.482, 1.035, 5.204], [0.758, 8.801, 5.192], [2.235, 5.314, 0.22], [5.416, 3.344, 3.048], [1.994, 10.513, 9.626], [8.787, 2.105, 10.193], [3.703, 6.935, 1.37], [5.179, 6.696, 7.538], [0.682, 5.683, 8.189], [8.955, 4.952, 9.129], [1.889, 7.436, 3.283], [7.77, 4.096, 3.505], [6.085, 8.793, 1.217], [3.128, 7.242, 9.034], [0.183, 5.587, 1.712], [7.506, 10.709, 10.081], [9.427, 3.302, 7.004], [5.534, 10.733, 4.482], [3.004, 2.62, 0.651], [7.25, 9.137, 3.372], [10.493, 7.487, 9.732], [8.421, 8.345, 0.729], [0.107, 1.52, 8.312], [2.27, 2.921, 8.476], [0.311, 10.517, 2.845], [6.421, 7.545, 5.508], [8.015, 1.009, 7.765], [6.182, 6.38, 2.582], [4.007, 1.001, 8.061], [9.722, 8.173, 2.847], [10.209, 10.512, 10.462], [0.205, 3.64, 10.306], [3.751, 8.9, 6.67], [2.828, 10.317, 4.494], [6.1, 2.518, 7.866], [4.477, 8.524, 3.605], [4.029, 1.357, 2.832], [10.066, 3.262, 4.219], [4.454, 4.425, 9.045], [10.007, 3.273, 1.801], [7.305, 3.16, 0.946], [4.038, 6.26, 4.475], [9.472, 6.911, 6.707], [3.875, 4.559, 6.196], [7.169, 2.078, 5.183], [5.372, 9.303, 9.166], [2.211, 4.42, 3.091], [9.952, 9.9, 8.177], [5.859, 6.858, 10.295], [1.234, 1.968, 2.435], [8.32, 5.513, 1.393], [0.138, 5.758, 4.55], [2.16, 6.713, 6.146], [5.014, 4.391, 0.903], [3.415, 10.03, 1.527], [6.321, 1.001, 2.118], [8.88, 0.585, 1.828], [6.731, 4.607, 6.322], [8.452, 6.527, 3.908], [9.003, 9.362, 5.589]], "Ti": [[6.738, 4.541, 2.207], [7.507, 3.002, 6.702], [2.051, 1.052, 8.428], [5.589, 1.882, 4.205], [6.659, 8.406, 10.268], [7.457, 1.256, 0.652], [5.474, 5.969, 6.001], [9.281, 0.738, 9.001]]}}, "structure_relaxed_by_dft": {"cubic_cell_side_angstrom": 10.82, "positions_angstrom": {"Al": [[4.423, 8.163, 8.168], [4.539, 6.922, 2.9], [10.545, 2.725, 5.757], [1.805, 6.969, 7.846]], "Hf": [[6.999, 9.381, 5.415], [2.183, 5.004, 4.98], [4.021, 0.065, 6.128], [9.977, 9.623, 1.475], [10.22, 1.587, 3.06], [9.067, 3.996, 0.127], [9.636, 4.94, 3.183], [2.805, 8.208, 4.869], [0.02, 10.203, 6.354], [0.354, 3.767, 8.318], [1.649, 6.947, 1.424], [1.361, 3.795, 1.325], [4.175, 3.228, 7.61], [2.316, 0.256, 2.718], [6.123, 0.549, 8.667], [5.192, 10.038, 2.465], [10.034, 7.522, 4.857], [4.142, 5.772, 10.419]], "Nb": [[9.319, 6.716, 8.529], [4.729, 2.513, 1.219], [0.564, 9.249, 9.546], [7.763, 7.636, 2.39]], "O": [[5.963, 10.407, 6.873], [0.888, 8.712, 0.695], [4.398, 2.031, 5.584], [1.172, 3.61, 6.18], [1.129, 8.621, 7.819], [1.913, 0.306, 6.794], [7.904, 7.816, 8.901], [5.587, 1.556, 10.548], [10.506, 1.038, 5.201], [0.766, 8.811, 5.205], [2.244, 5.309, 0.221], [5.435, 3.328, 3.039], [1.995, 10.533, 9.639], [8.796, 2.101, 10.214], [3.704, 6.928, 1.382], [5.162, 6.692, 7.55], [0.671, 5.691, 8.2], [8.963, 4.953, 9.143], [1.879, 7.44, 3.29], [7.77, 4.121, 3.524], [6.091, 8.795, 1.216], [3.122, 7.249, 9.045], [0.177, 5.587, 1.712], [7.508, 10.713, 10.099], [9.433, 3.305, 7.006], [5.537, 10.746, 4.484], [3.017, 2.608, 0.633], [7.243, 9.145, 3.382], [10.53, 7.498, 9.743], [8.437, 8.354, 0.733], [0.111, 1.536, 8.332], [2.273, 2.934, 8.457], [0.322, 10.533, 2.835], [6.411, 7.558, 5.527], [8.029, 1.01, 7.787], [6.193, 6.392, 2.606], [4.019, 1.009, 8.065], [9.722, 8.205, 2.863], [10.217, 10.523, 10.472], [0.202, 3.652, 10.315], [3.756, 8.913, 6.678], [2.836, 10.329, 4.499], [6.109, 2.511, 7.872], [4.48, 8.528, 3.607], [4.036, 1.369, 2.838], [10.064, 3.254, 4.214], [4.467, 4.425, 9.058], [10.022, 3.275, 1.801], [7.318, 3.153, 0.972], [4.024, 6.271, 4.478], [9.505, 6.917, 6.72], [3.865, 4.572, 6.206], [7.164, 2.074, 5.205], [5.388, 9.312, 9.158], [2.196, 4.433, 3.082], [9.982, 9.92, 8.185], [5.855, 6.879, 10.294], [1.247, 1.974, 2.42], [8.327, 5.518, 1.403], [0.136, 5.764, 4.551], [2.157, 6.719, 6.154], [5.022, 4.4, 0.915], [3.429, 10.042, 1.527], [6.319, 0.994, 2.109], [8.891, 0.586, 1.834], [6.718, 4.61, 6.34], [8.476, 6.539, 3.912], [9.013, 9.363, 5.601]], "Ti": [[6.741, 4.552, 2.214], [7.506, 3.012, 6.717], [2.074, 1.059, 8.437], [5.59, 1.881, 4.212], [6.671, 8.422, 10.277], [7.469, 1.252, 0.653], [5.456, 5.977, 6.008], [9.311, 0.745, 9.012]]}}, "run_times": ["melt and quench on the learned potential PET-MAD-S 1.6 (with VASP's single points, to correct its pressure), 6 runs (99 to 102 atoms): 7,617 to 13,079 s each on 4 vCPUs (AMD EPYC).", "r²SCAN+rVV10 relaxation in VASP, 6 runs (99 to 102 atoms): 517 to 1,448 s each on 16 vCPUs (AMD EPYC, Intel Xeon).", "r²SCAN response to a field in VASP, 4 runs (99 to 102 atoms): 1,097 to 2,715 s each on 16 vCPUs (AMD EPYC, Intel Xeon).", "r²SCAN+rVV10 force constants in VASP, 4 runs (99 to 102 atoms): 954 to 1,512 s each on 16 vCPUs (AMD EPYC).", "r²SCAN+rVV10 elastic constants in VASP, 6 runs (99 to 102 atoms): 925 to 2,145 s each on 16 vCPUs (AMD EPYC).", "HSE06 levels in VASP, 4 runs (99 to 102 atoms): 292 to 389 s each on 16 vCPUs (AMD EPYC).", "r²SCAN optical spectrum in VASP, 4 runs (99 to 102 atoms): 884 to 1,687 s each on 16 vCPUs (AMD EPYC)."]}